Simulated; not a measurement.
{"material": "Be(0001) on Nb-ended NbB₂(0001) (aluminium diboride structure)", "family": "metal films on borides", "design": {"metal": "Be(0001)", "substrate": "NbB2(0001):Nb"}, "interface": "Be(0001) on Nb-ended NbB₂(0001) (aluminium diboride structure)", "metal_structure": "hcp", "model": "A clean film on a clean face, at 0 K. It is strained to a common cell with at least six of its atoms to a layer, and never to a smaller one or a multiple of that, even where the two lattices match, so it usually meets the face at many different sites. The work of adhesion is the work to part them, or twice the metal's surface energy if that is less. The contact angle follows from it by the Young–Dupré equation.", "method": "r²SCAN+rVV10 with PAW at 450 eV, in the DFT code. The learned potential PET-MAD searched for the face's reconstruction and the film's placing, and DFT relaxed the lowest that it found, with the ceramic's lower half held and the film's outer layers rigid. There is no dipole correction. Each material's crystal and surface energy, and an insulator's band edges, were calculated once beforehand, and aren't among this design's timed runs.", "check_against_measurements": {"summary": "The work of adhesion was compared with published wetting, mostly read at second hand (Samsonov 1973, Passerone 2006 and 2007, and others). Nearly all is of liquid drops, whose works were divided by 0.78, the median ratio of the liquids' measured tensions to the calculated surface energies. On 18 pairs, changes were 1.21 J/m² off, against 1.36 for predicting none. All 18 were calculated to wet fully, though 13 were measured at over 90°, perhaps on oxidised faces. Each value is then twice the metal's surface energy, whatever the substrate. With one disputed pair, Cu on TiB₂, the method is no better than predicting no change. The height is unchecked. Those pairs are all on TiB₂, ZrB₂ and HfB₂, so the other borides are unchecked, as are films of Sb, Bi and compounds.", "properties": {"work of adhesion": {"bar": "missed, with an error in a change of 1.21 J/m² where at most 0.45 was allowed, and 55% of signs right where 80% were needed", "least_change_taken_as_resolved": "1.3 J/m²"}}}, "work_of_adhesion_J_per_m2": 3.99, "work_to_part_J_per_m2": 4.66, "work_to_part_before_sides_relax_J_per_m2": 5.07, "work_to_part_by_PET_MAD_J_per_m2": 4.07, "given_back_as_sides_relax_J_per_m2": {"film": 0.22, "ceramic": 0.19}, "contact_angle_degrees": 0, "metal_surface_energy_J_per_m2": 1.99, "ceramic_surface_energy_mean_of_both_faces_J_per_m2": 3.32, "first_layer_above_highest_ceramic_atom_angstrom": 1.95, "first_layer_to_nearest_ceramic_atom": {"Be–B": {"least_angstrom": 3.67, "mean_angstrom": 3.86, "film_atoms": 13, "film_atoms_near_the_least": 12, "near_means_within_angstrom": 0.35}, "Be–Nb": {"least_angstrom": 2.33, "mean_angstrom": 2.53, "film_atoms": 13, "film_atoms_near_the_least": 13, "near_means_within_angstrom": 0.35}}, "in_the_top_angstrom_of_a_cell_of_the_bare_face": "1 Nb", "area_angstrom2": 58.2, "film_principal_strains": [0.0064, 0.0064], "angle_as_laid_between_film_shortest_in_plane_bond_and_face_shortest_repeat_degrees": 5.2, "k_mesh": [4, 4, 1], "structure_relaxed_by_PET_MAD": {"cell_angstrom": [[-6.199, -5.369, 0.0], [1.55, -8.053, 0.0], [0.0, 0.0, 26.861]], "elements": ["B", "B", "B", "B", "B", "B", "B", "B", "B", "B", "B", "B", "B", "B", "Nb", "Nb", "Nb", "Nb", "Nb", "Nb", "Nb", "B", "B", "B", "B", "B", "B", "B", "B", "B", "B", "B", "B", "B", "B", "Nb", "Nb", "Nb", "Nb", "Nb", "Nb", "Nb", "B", "B", "B", "B", "B", "B", "B", "B", "B", "B", "B", "B", "B", "B", "Nb", "Nb", "Nb", "Nb", "Nb", "Nb", "Nb", "Be", "Be", "Be", "Be", "Be", "Be", "Be", "Be", "Be", "Be", "Be", "Be", "Be", "Be", "Be", "Be", "Be", "Be", "Be", "Be", "Be", "Be", "Be", "Be", "Be", "Be", "Be", "Be", "Be", "Be", "Be", "Be", "Be", "Be", "Be", "Be", "Be", "Be", "Be", "Be", "Be", "Be", "Be", "Be", "Be", "Be", "Be", "Be", "Be", "Be", "Be", "Be"], "positions_angstrom": [[-3.1, -8.948, 5.5], [-4.65, -6.264, 5.5], [-1.55, -6.264, 5.5], [-3.1, -3.58, 5.5], [-0.0, -3.58, 5.5], [-0.0, -8.948, 5.5], [-4.65, -11.633, 5.5], [-1.55, -9.843, 5.5], [-3.1, -7.159, 5.5], [0.0, -7.159, 5.5], [-1.55, -4.474, 5.5], [-4.65, -9.843, 5.5], [0.0, -1.79, 5.5], [-4.65, -4.474, 5.5], [-3.1, -10.738, 7.157], [-4.65, -8.054, 7.157], [-1.55, -8.054, 7.157], [-3.1, -5.369, 7.157], [0.0, -5.369, 7.157], [-1.55, -2.685, 7.157], [0.0, -0.0, 7.157], [-3.1, -8.948, 8.788], [-4.65, -6.264, 8.788], [-1.55, -6.264, 8.788], [-3.1, -3.579, 8.788], [0.0, -3.579, 8.788], [0.0, -8.948, 8.788], [-4.65, -11.633, 8.788], [-1.55, -9.843, 8.788], [-3.1, -7.158, 8.788], [0.0, -7.158, 8.788], [-1.55, -4.474, 8.788], [-4.65, -9.843, 8.788], [0.0, -1.79, 8.788], [-4.65, -4.474, 8.788], [-3.103, -10.729, 10.462], [-4.649, -8.051, 10.448], [-1.558, -8.053, 10.461], [-3.103, -5.374, 10.463], [0.004, -5.358, 10.462], [-1.542, -2.683, 10.463], [0.006, -0.006, 10.462], [-3.121, -8.94, 12.179], [-4.647, -6.283, 12.183], [-1.557, -6.264, 12.122], [-3.1, -3.578, 12.142], [0.014, -3.565, 12.184], [0.004, -8.953, 12.126], [-4.648, -11.626, 12.125], [-1.555, -9.841, 12.131], [-3.119, -7.169, 12.179], [0.0, -7.157, 12.126], [-1.547, -4.468, 12.133], [-4.652, -9.82, 12.18], [0.018, -1.798, 12.183], [-4.648, -4.477, 12.132], [-3.101, -10.76, 13.696], [-4.648, -8.053, 13.951], [-1.527, -8.058, 13.676], [-3.073, -5.359, 13.698], [-0.016, -5.389, 13.68], [-1.573, -2.668, 13.703], [-0.006, 0.026, 13.683], [-1.153, -6.406, 15.775], [-2.522, -8.281, 15.954], [-1.509, -10.285, 15.823], [-0.439, -12.354, 15.829], [-3.797, -10.049, 15.982], [-2.775, -12.259, 15.818], [-1.844, -14.346, 15.989], [-5.02, -11.931, 15.788], [-4.011, -14.128, 15.976], [-3.125, -16.109, 16.311], [-6.3, -13.877, 15.78], [-5.29, -15.878, 16.001], [-5.953, -9.81, 15.966], [-0.61, -13.696, 17.736], [-3.446, -7.489, 17.839], [-2.529, -9.573, 17.765], [-1.578, -11.638, 17.751], [-4.799, -9.409, 17.837], [-3.843, -11.448, 17.736], [-2.888, -13.493, 17.768], [-6.106, -11.24, 17.73], [-5.166, -13.287, 17.733], [-4.234, -15.333, 17.841], [-1.208, -7.709, 17.726], [-0.279, -9.772, 17.737], [-5.516, -17.217, 17.768], [-1.102, -6.409, 19.576], [-2.414, -8.268, 19.576], [-1.46, -10.333, 19.576], [-0.506, -12.398, 19.576], [-3.725, -10.126, 19.576], [-2.772, -12.191, 19.576], [-1.818, -14.256, 19.576], [-5.037, -11.984, 19.576], [-4.083, -14.05, 19.576], [-3.129, -16.114, 19.576], [-6.348, -13.843, 19.576], [-5.394, -15.908, 19.576], [-5.99, -9.92, 19.576], [-0.626, -13.705, 21.361], [-3.487, -7.51, 21.361], [-2.533, -9.575, 21.361], [-1.579, -11.64, 21.361], [-4.798, -9.369, 21.361], [-3.845, -11.434, 21.361], [-2.891, -13.499, 21.361], [-6.11, -11.227, 21.361], [-5.156, -13.292, 21.361], [-4.202, -15.357, 21.361], [-1.222, -7.717, 21.361], [-0.268, -9.782, 21.361], [-5.514, -17.216, 21.361]]}, "structure_relaxed_by_DFT": {"cell_angstrom": [[-6.199, -5.369, 0.0], [1.55, -8.053, 0.0], [0.0, 0.0, 26.861]], "elements": ["B", "B", "B", "B", "B", "B", "B", "B", "B", "B", "B", "B", "B", "B", "Nb", "Nb", "Nb", "Nb", "Nb", "Nb", "Nb", "B", "B", "B", "B", "B", "B", "B", "B", "B", "B", "B", "B", "B", "B", "Nb", "Nb", "Nb", "Nb", "Nb", "Nb", "Nb", "B", "B", "B", "B", "B", "B", "B", "B", "B", "B", "B", "B", "B", "B", "Nb", "Nb", "Nb", "Nb", "Nb", "Nb", "Nb", "Be", "Be", "Be", "Be", "Be", "Be", "Be", "Be", "Be", "Be", "Be", "Be", "Be", "Be", "Be", "Be", "Be", "Be", "Be", "Be", "Be", "Be", "Be", "Be", "Be", "Be", "Be", "Be", "Be", "Be", "Be", "Be", "Be", "Be", "Be", "Be", "Be", "Be", "Be", "Be", "Be", "Be", "Be", "Be", "Be", "Be", "Be", "Be", "Be", "Be", "Be", "Be"], "positions_angstrom": [[-3.1, -8.948, 5.5], [-4.65, -6.264, 5.5], [-1.55, -6.264, 5.5], [-3.1, -3.58, 5.5], [-0.0, -3.58, 5.5], [-0.0, -8.948, 5.5], [-4.65, -11.633, 5.5], [-1.55, -9.843, 5.5], [-3.1, -7.159, 5.5], [0.0, -7.159, 5.5], [-1.55, -4.474, 5.5], [-4.65, -9.843, 5.5], [0.0, -1.79, 5.5], [-4.65, -4.474, 5.5], [-3.1, -10.738, 7.157], [-4.65, -8.054, 7.157], [-1.55, -8.054, 7.157], [-3.1, -5.369, 7.157], [0.0, -5.369, 7.157], [-1.55, -2.685, 7.157], [0.0, -0.0, 7.157], [-3.1, -8.948, 8.788], [-4.65, -6.264, 8.788], [-1.55, -6.264, 8.788], [-3.1, -3.579, 8.788], [0.0, -3.579, 8.788], [0.0, -8.948, 8.788], [-4.65, -11.633, 8.788], [-1.55, -9.843, 8.788], [-3.1, -7.158, 8.788], [0.0, -7.158, 8.788], [-1.55, -4.474, 8.788], [-4.65, -9.843, 8.788], [0.0, -1.79, 8.788], [-4.65, -4.474, 8.788], [-3.105, -10.738, 10.431], [-4.651, -8.054, 10.427], [-1.554, -8.058, 10.43], [-3.1, -5.374, 10.432], [-0.003, -5.364, 10.43], [-1.55, -2.682, 10.432], [0.004, -0.002, 10.429], [-3.115, -8.944, 12.135], [-4.65, -6.278, 12.137], [-1.557, -6.266, 12.082], [-3.102, -3.58, 12.117], [0.008, -3.571, 12.137], [0.002, -8.954, 12.086], [-4.65, -11.628, 12.086], [-1.557, -9.842, 12.091], [-3.116, -7.168, 12.137], [-0.002, -7.159, 12.098], [-1.549, -4.47, 12.091], [-4.652, -9.828, 12.137], [0.011, -1.798, 12.138], [-4.649, -4.479, 12.09], [-3.107, -10.758, 13.663], [-4.654, -8.056, 13.933], [-1.536, -8.059, 13.635], [-3.081, -5.365, 13.66], [-0.019, -5.383, 13.639], [-1.568, -2.67, 13.665], [-0.006, 0.02, 13.641], [-1.142, -6.422, 15.73], [-2.518, -8.299, 15.913], [-1.504, -10.29, 15.791], [-0.434, -12.362, 15.789], [-3.801, -10.059, 15.947], [-2.768, -12.258, 15.787], [-1.828, -14.361, 15.943], [-5.02, -11.934, 15.74], [-3.996, -14.129, 15.927], [-3.119, -16.113, 16.266], [-6.296, -13.873, 15.736], [-5.287, -15.867, 15.955], [-5.954, -9.802, 15.92], [-0.608, -13.692, 17.712], [-3.446, -7.492, 17.815], [-2.532, -9.575, 17.734], [-1.573, -11.638, 17.722], [-4.799, -9.403, 17.813], [-3.838, -11.448, 17.711], [-2.879, -13.498, 17.736], [-6.102, -11.232, 17.699], [-5.159, -13.288, 17.703], [-4.224, -15.332, 17.814], [-1.212, -7.707, 17.696], [-0.276, -9.772, 17.712], [-5.508, -17.209, 17.736], [-1.097, -6.406, 19.555], [-2.408, -8.264, 19.555], [-1.455, -10.329, 19.555], [-0.501, -12.394, 19.555], [-3.72, -10.123, 19.555], [-2.766, -12.188, 19.555], [-1.812, -14.253, 19.555], [-5.031, -11.981, 19.555], [-4.078, -14.046, 19.555], [-3.124, -16.111, 19.555], [-6.343, -13.84, 19.555], [-5.389, -15.904, 19.555], [-5.985, -9.916, 19.555], [-0.62, -13.702, 21.34], [-3.482, -7.507, 21.34], [-2.528, -9.572, 21.34], [-1.574, -11.637, 21.34], [-4.793, -9.366, 21.34], [-3.839, -11.43, 21.34], [-2.885, -13.495, 21.34], [-6.104, -11.224, 21.34], [-5.151, -13.289, 21.34], [-4.197, -15.354, 21.34], [-1.216, -7.714, 21.34], [-0.263, -9.778, 21.34], [-5.508, -17.212, 21.34]]}, "work_of_adhesion_is_capped": "The calculated work to part is larger than the metal's own work of cohesion, so the work of adhesion is the latter. The work to part is the interface's, and a margin of under about 0.1 J/m² doesn't settle which would break first.", "notes_on_the_results": {"warnings": ["The ceramic's top, from which the height is taken, is at its highest Nb, and 0.32 Å above the bare face's. Of the atoms in its outer 1 Å, 1 of 7 Nb has risen by 0.32 Å. The rest have kept their heights within 0.1 Å."]}, "run_times": ["search of a film's placings with PET-MAD (115 atoms): 74 s on 16 vCPUs (AMD EPYC).", "r²SCAN+rVV10 relaxation of a slab, 5 runs (52 to 115 atoms): 23 to 284 s each on 16 vCPUs (AMD EPYC, Intel Xeon)."]}